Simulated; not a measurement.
{"formula": "Y3Ir7B2", "space_group": "R-3m", "property": "orbital make-up of the electronic states", "method": {"name": "r²SCAN, with Löwdin's projections of the states", "program": "our DFT code", "known_error": "In our tests on 61 crystals, our DFT code and VASP agreed within 0.05 eV on a centre and 1 point on a share nine times in ten, but another choice of orbitals often changes a share by 10 to 60% of itself, and typically moves a centre by 0.1 eV, or by 0.3 for an early metal's d and 0.7 for a metal's p."}, "notes": ["Our DFT code projects the states on free atoms' orbitals, made orthogonal by Löwdin's method, and our own script averages over energy, so counts and shares are approximate.", "A shell's centre is the mean energy of the middle 80% of its filled states, over all its element's atoms, and its marks are the means around their 10% and 90% points. Its count includes its share of the bonds, so a formally empty shell has one too.", "Energies are from the Fermi level, and states are counted down to −12 eV, or −17 for Y 4d and B 2p. A shell may have gaps between its marks, so its centre is a mean and needn't be a level. Weight in a distant band can pull a mark far out, and the centre too.", "Densities of states are of both spins, and are converged to about 5%, except beside narrow peaks and in dips. Those at the Fermi level are averaged over about 0.1 eV, so beside a steep edge they take in its tail.", "The rest of the states lies in shells that aren't named, such as most elements' outer s, or in no orbital, as between the atoms. Most metals' empty p shells aren't projected on, so their neighbours' counts and shares take in part of that weight.", "The d shell of Y is wide enough to take in part of the neighbours' states, so its weight in the filled states and at the Fermi level can be too high.", "These states are calculated without spin–orbit coupling, which would split Ir 5d."], "structure": {"cell": {"a": 5.386, "c": 22.487}, "sites": [["Y", "3a", 0, 0, 0], ["Y", "6c", 0, 0, 0.1436], ["Ir", "3b", 0, 0, 0.5], ["Ir", "18h", 0.1665, 0.8335, 0.4026], ["B", "6c", 0, 0, 0.3352]], "relaxed_in": "r²SCAN", "starting_structure": "a calculated one from the Alexandria database"}, "values": {"filled_shells": {"Y 4d": {"electrons_per_atom": 2.1, "centre_eV": -2.78, "lower_mark_eV": -5.8, "upper_mark_eV": -0.4}, "Ir 5d": {"electrons_per_atom": 7.9, "centre_eV": -3.13, "lower_mark_eV": -5.8, "upper_mark_eV": -0.7}, "B 2p": {"electrons_per_atom": 2.5, "centre_eV": -4.96, "lower_mark_eV": -7.4, "upper_mark_eV": -1.3}}, "states_at_the_fermi_level_per_eV_per_atom": 0.85, "mean_states_per_eV_per_atom_in_ranges_from_the_fermi_level": {"−1.5 to 0 eV": 0.89, "−0.3 to 0 eV": 0.81, "0 to 0.3 eV": 0.67, "0 to 1.5 eV": 0.36}, "shares_at_the_fermi_level_percent": {"Ir 5d": 62, "Y 4d": 18, "B 2p": 7, "the rest": 13}, "states_at_the_fermi_level_per_eV_per_atom_of_its_element": {"Y 4d": 0.6, "Ir 5d": 0.91, "B 2p": 0.36}}, "ground_state": {"method": "r²SCAN", "program": "our DFT code", "energy_above_hull_meV_per_atom": 32, "magnetic_order": "none"}, "notes_on_the_results": {"notes": ["Within 1.5 eV of the Fermi level the density of states, per eV and atom and averaged over about 0.1 eV, is highest (1.02) at −1.15 eV. Within 1.5 eV of the Fermi level it is lowest (0.14) at +1.25 eV."]}, "run_times": {"this_property": ["Our DFT code, r²SCAN single point with density of states (12 atoms, 8×8×8 k-mesh, 15×15×15 k-mesh for the density of states): 31 s on 16 vCPUs (AMD EPYC)."]}}